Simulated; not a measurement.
{"formula": "Na3AmI6", "space_group": "C2", "property": "refractive index and optical absorption", "method": {"name": "r²SCAN+rVV10 by independent particles, moved to HSE06's gap, without excitons, local fields, phonons or spin–orbit coupling", "program": "dft", "known_error": "We have no test on magnets, and in our tests on 54 other crystals with direct gaps over 1.2 eV, it missed the refractive index measured below the gap by 3% on average."}, "notes": ["Spin–orbit coupling, which is left out, splits a partly filled f shell, and may change the gap and this spectrum markedly.", "The onsets share the error of HSE06's gap. We have no test on such magnets, and in our tests on four magnetic dioxides of actinides HSE06 missed the measured gap by 0.3 eV on average.", "The remaining notes are on the crystal's structure and ground state.", "Nearly all the compounds of Am from which the hull is built are copies of like elements' compounds, so a missing competing phase is likelier than usual.", "A partly filled 5f shell has several states in r²SCAN, and a calculation can end in one that is up to 0.1 eV per atom above the lowest, with another gap and another ranking of the magnetic orders. In our tests against measurement, r²SCAN bound trivalent americium too weakly, by about 0.8 eV for each Am atom, and tetravalent by 0.4. So it can make americium divalent where it really isn't.", "The ground state's moments on americium are the spins alone, without the orbital moments that spin–orbit coupling brings. In trivalent americium, the usual kind, the orbital moment cancels the spin, so americium may really have no moment.", "r²SCAN puts the filled 5f levels of americium too high and the empty ones too low, so the real gap may be much wider than r²SCAN's, as it was by 1.5 to 2 eV in our tests of three dioxides.", "r²SCAN+rVV10 can choose the wrong magnetic order, or give one to a crystal that really has none."], "caution": "Some of these results are doubtful; see the notes after them.", "values": {"refractive_index_at_long_wavelengths": 1.93, "electronic_permittivity": 3.74, "refractive_index_at_589_nm": 1.9, "refractive_index_at_589_nm_by_polarisation": {"at 53° from c": 1.62, "at 18° from b": 2.0, "at 29° from a": 2.04}, "birefringence_at_long_wavelengths": 0.022, "birefringence_at_589_nm": 0.423, "abbe_number": null, "onset_of_direct_absorption_at_1_per_μm_eV": 1.87, "onset_above_band_gap_eV": 0.09, "onset_of_direct_absorption_at_10_per_μm_eV": 5.2, "direct_absorption_at_589_nm_per_μm": 0.9, "efficiency_of_an_ideal_solar_cell_0.5_μm_thick_by_direct_absorption_percent": 20.5}, "structure": {"cell": {"a": 7.866, "b": 13.573, "c": 7.602, "beta": 110.25}, "sites": [["Na", "2a", 0, 0, 0], ["Na", "2a", 0, 0.3361, 0], ["Na", "2b", 0, 0.8365, 0.5], ["Am", "2a", 0, 0.6668, 0], ["I", "4c", 0.2463, 0.8302, 0.2487], ["I", "4c", 0.2444, 0.6683, 0.7561], ["I", "4c", 0.2476, 0.5047, 0.249]], "relaxed_in": "r²SCAN+rVV10", "starting_structure": "a guess, made by putting other elements into another crystal's structure, with its cell estimated from like compounds, by learned potentials and a fit to DFT's volumes"}, "ground_state": {"method": "r²SCAN+rVV10", "program": "dft", "energy_above_hull_meV_per_atom": 19, "magnetic_order": "antiferromagnetic", "kind_of_order_is_decided_in_this_method": false}, "notes_on_the_results": {"notes": ["Every transition is moved up by 1.41 eV, which makes the least direct gap 1.87 eV, as in HSE06. The band gap in HSE06 is 1.78 eV, and without phonons nothing is absorbed between the two.", "The transition across r²SCAN+rVV10's least direct gap is weak: its Kane energy 2|p|²/m is 0.01 eV, as a mean over polarisations. No transition at that point up to 3.0 eV higher has a mean Kane energy of 1 eV.", "The polarisations' onsets lie close together: their spread, from where one reaches 1 per μm to where all do, is 0.05 eV.", "Up to 9 eV, the mean ε₂, smoothed by 0.1 eV, has 6 peaks, of which the lowest in energy and the most prominent are 0.79 at 2.0 eV, 1.1 at 2.5 eV, 2.6 at 5.9 eV and 4.3 at 7.2 eV.", "Light of 589 nm lies above the direct gap, so the index there is the real part of a complex one, which we haven't tested and which can change fast with the wavelength. The mean index doesn't rise from 656 nm to 486, where it is 2.27 and 1.94, so it has no Abbe number.", "Sunlight (AM1.5G) offers 20.2 mA/cm² above the band gap of 1.78 eV, of which a film 500 nm thick on a mirror, with no reflection at its front, absorbs 15.1 by direct transitions. With only the radiative loss of a perfect absorber with that gap, a film's efficiency would be 20.5%. That is as uncertain as the absorption near the edge.", "The shift exceeds the gap that it corrects, so the strength of the absorption near the edge is uncertain. Where that absorption is strong, the index is uncertain too, even at long wavelengths. In a magnet one shift for all transitions is crude, and those within an ion's own shell, which colour many such crystals, are missing. With Am, spin–orbit coupling could lower the edge by anything from almost nothing to about 1.2 eV, and no value from this spectrum is corrected for that. If p, d or f levels of Am and I form a band edge, spin–orbit coupling mixes them, which can brighten a weak or forbidden transition, though not one that parity forbids. r²SCAN+rVV10 misplaces the f levels of Am, so the transitions from or to them are unreliable.", "The remaining notes are on the crystal's structure and ground state.", "The magnetic order is undecided, since the lowest states are too close to rank with confidence. The spins lie 7.6 Å or more apart and hardly couple, so they would be paramagnetic at all but the lowest temperatures.", "The gap depends on the order: in r²SCAN+rVV10 and on the same k-points, another state, with a net moment of 6.0 μB per formula unit, has a gap that is 0.14 eV narrower.", "The ground state's band edges weren't searched for again with spin–orbit coupling, so its gap with that may be too wide."]}, "run_times": {"this_property": ["HSE06 single point with band energies, 2 runs (20 atoms, 12 k-points, bands at 7 k-points, spin-polarised): 15 to 36 min each on 32 vCPUs.", "PBEsol+U single point, 2 runs (20 atoms, 4 k-points, spin-polarised): 41 to 97 s each on 4 vCPUs (Intel Xeon).", "PBEsol+U search for the lowest filling of the orbitals (20 atoms, 4 k-points, spin-polarised, light settings): 2.9 min on 4 vCPUs (Intel Xeon).", "r²SCAN+rVV10 single point with independent-particle optics, 2 runs (20 atoms, 72 k-points, spin-polarised): 22 min (1 k-point for the optics, 52 empty bands) and 1.9 h (152 empty bands, k·p interpolation between the k-points) on 16 vCPUs (Intel Xeon).", "Together these used 64 vCPU-hours."]}}